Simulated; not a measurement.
{"formula": "ZnGaON", "space_group": "Pca2_1", "property": "Raman spectrum", "method": {"name": "harmonic modes at Γ, from force constants, Born charges and Raman tensors by perturbation theory in r²SCAN, with Placzek's formula for a powder's areas at 532 nm and 300 K, off resonance", "program": "The DFT code, with our own scripts for the modes, their symmetries and their areas", "known_error": "In our tests on 40 insulators, half of 110 measured Raman lines were met within 1.4%, and nine in ten within 7%; the line of largest area was the one that is measured strongest in 8 of 10 crystals (whose spectra we took from memory), and no efficiency was set against a measured one."}, "notes": ["Strongest means of largest area. Widths aren't calculated, and a narrow line may stand taller.", "Only a few kinds of bond are examined in naming a mode's motion, so it may also stretch others.", "The remaining notes are on the crystal's structure and ground state.", "The gap of an oxide of Zn, Cd, In or tetravalent Sn in r²SCAN is often half the real one."], "caution": "Some of these results are doubtful; see the notes after them.", "structure": {"cell": {"a": 5.561, "b": 6.41, "c": 5.206}, "sites": [["Zn", "4a", 0.0792, 0.1336, 0], ["Ga", "4a", 0.0876, 0.6168, 0.0008], ["O", "4a", 0.0735, 0.1325, 0.3904], ["N", "4a", 0.0905, 0.6184, 0.3694]], "relaxed_in": "r²SCAN", "starting_structure": "a calculated one from the Open Quantum Materials Database"}, "values": {"lines_allowed_by_symmetry": 45, "strongest_line_cm-1": 248, "strongest_line_percent_of_area": 41, "strongest_line_efficiency_1e-9_per_cm_per_sr": 120, "total_efficiency_1e-9_per_cm_per_sr": 290, "lines": [{"frequency_cm-1": 110, "symmetry": "B1", "area_percent_of_strongest": "<1", "kinetic_energy_and_motion": "Zn 59%, Ga 29%"}, {"frequency_cm-1": 114, "symmetry": "A1", "area_percent_of_strongest": 8, "kinetic_energy_and_motion": "Zn 64%, Ga 24%"}, {"frequency_cm-1": 117, "symmetry": "A2", "area_percent_of_strongest": 3, "kinetic_energy_and_motion": "Zn 59%, Ga 29%"}, {"frequency_cm-1": 136, "symmetry": "B2", "area_percent_of_strongest": "<1", "kinetic_energy_and_motion": "Zn 83%"}, {"frequency_cm-1": 142, "symmetry": "A2", "area_percent_of_strongest": "<1", "kinetic_energy_and_motion": "Zn 80%"}, {"frequency_cm-1": 142, "symmetry": "A1", "area_percent_of_strongest": 3, "kinetic_energy_and_motion": "Zn 57%, Ga 35%"}, {"frequency_cm-1": 154, "symmetry": "A2", "area_percent_of_strongest": "<1", "kinetic_energy_and_motion": "Zn 65%, Ga 28%"}, {"frequency_cm-1": 159, "symmetry": "B1", "area_percent_of_strongest": "<1", "kinetic_energy_and_motion": "Ga 50%, Zn 42%"}, {"frequency_cm-1": 163, "symmetry": "A1", "area_percent_of_strongest": 2, "kinetic_energy_and_motion": "Zn 55%, Ga 37%"}, {"frequency_cm-1": 184, "symmetry": "B2", "area_percent_of_strongest": "<1", "kinetic_energy_and_motion": "Zn 76%, Ga 20%"}, {"frequency_cm-1": 188, "symmetry": "B1", "area_percent_of_strongest": "<1", "kinetic_energy_and_motion": "Zn 78%, Ga 19%"}, {"frequency_cm-1": 205, "symmetry": "A1", "area_percent_of_strongest": 12, "kinetic_energy_and_motion": "Ga 63%, Zn 31%"}, {"frequency_cm-1": 215, "symmetry": "A2", "area_percent_of_strongest": "<1", "kinetic_energy_and_motion": "Ga 81%"}, {"frequency_cm-1": 218, "symmetry": "B2", "area_percent_of_strongest": "<1", "kinetic_energy_and_motion": "Ga 76%, Zn 18%"}, {"frequency_cm-1": 242, "symmetry": "B2", "area_percent_of_strongest": "<1", "kinetic_energy_and_motion": "Zn 49%, Ga 44%"}, {"frequency_cm-1": 248, "symmetry": "A1", "area_percent_of_strongest": 100, "kinetic_energy_and_motion": "Ga 62%, Zn 31%"}, {"frequency_cm-1": 255, "symmetry": "A2", "area_percent_of_strongest": "<1", "kinetic_energy_and_motion": "Zn 49%, Ga 47%"}, {"frequency_cm-1": 257, "symmetry": "B1", "area_percent_of_strongest": "<1", "kinetic_energy_and_motion": "Zn 52%, Ga 45%"}, {"frequency_cm-1": 292, "symmetry": "A2", "area_percent_of_strongest": "<1", "kinetic_energy_and_motion": "Ga 78%, Zn 19%"}, {"frequency_cm-1": 299, "symmetry": "B2", "area_percent_of_strongest": "<1", "kinetic_energy_and_motion": "Ga 79%, Zn 18%"}, {"frequency_cm-1": 322, "symmetry": "B1", "area_percent_of_strongest": "<1", "kinetic_energy_and_motion": "Ga 86%"}, {"frequency_cm-1": 363, "symmetry": "A1", "area_percent_of_strongest": 2, "kinetic_energy_and_motion": "O 87%"}, {"frequency_cm-1": 405, "symmetry": "B1", "area_percent_of_strongest": "<1", "kinetic_energy_and_motion": "O 86%"}, {"frequency_cm-1": 410, "symmetry": "A2", "area_percent_of_strongest": "<1", "kinetic_energy_and_motion": "O 92%"}, {"frequency_cm-1": 413, "symmetry": "B2", "area_percent_of_strongest": "<1", "kinetic_energy_and_motion": "O 93%"}, {"frequency_cm-1": 429, "symmetry": "A1", "area_percent_of_strongest": 6, "kinetic_energy_and_motion": "O 87%"}, {"frequency_cm-1": 456, "symmetry": "B2", "area_percent_of_strongest": "<1", "kinetic_energy_and_motion": "O 74%"}, {"frequency_cm-1": 465, "symmetry": "A2", "area_percent_of_strongest": "<1", "kinetic_energy_and_motion": "O 91%"}, {"frequency_cm-1": 468, "symmetry": "B1", "area_percent_of_strongest": 1, "kinetic_energy_and_motion": "O 96%"}, {"frequency_cm-1": 487, "symmetry": "A2", "area_percent_of_strongest": 10, "kinetic_energy_and_motion": "O 75%; stretches Ga–O"}, {"frequency_cm-1": 490, "symmetry": "B1", "area_percent_of_strongest": 1, "kinetic_energy_and_motion": "O 71%, N 16%; stretches Ga–O"}, {"frequency_cm-1": 501, "symmetry": "B2", "area_percent_of_strongest": "<1", "kinetic_energy_and_motion": "O 87%; stretches Ga–O"}, {"frequency_cm-1": 528, "symmetry": "A1", "area_percent_of_strongest": 6, "kinetic_energy_and_motion": "O 64%, N 27%; stretches Ga–O"}, {"frequency_cm-1": 589, "symmetry": "A2", "area_percent_of_strongest": 6, "kinetic_energy_and_motion": "N 78%, O 18%"}, {"frequency_cm-1": 589, "symmetry": "A1", "area_percent_of_strongest": 11, "kinetic_energy_and_motion": "N 70%, O 21%; stretches Ga–N"}, {"frequency_cm-1": 594, "symmetry": "B1", "area_percent_of_strongest": 2, "kinetic_energy_and_motion": "N 76%, O 20%"}, {"frequency_cm-1": 611, "symmetry": "B1", "area_percent_of_strongest": 13, "kinetic_energy_and_motion": "N 85%; stretches Ga–N"}, {"frequency_cm-1": 615, "symmetry": "A1", "area_percent_of_strongest": 22, "kinetic_energy_and_motion": "N 84%; stretches Ga–N"}, {"frequency_cm-1": 626, "symmetry": "B2", "area_percent_of_strongest": 4, "kinetic_energy_and_motion": "N 83%"}, {"frequency_cm-1": 653, "symmetry": "A1", "area_percent_of_strongest": 11, "kinetic_energy_and_motion": "N 88%; stretches Ga–N"}, {"frequency_cm-1": 653, "symmetry": "B2", "area_percent_of_strongest": 3, "kinetic_energy_and_motion": "N 85%; stretches Ga–N"}, {"frequency_cm-1": 662, "symmetry": "A2", "area_percent_of_strongest": 3, "kinetic_energy_and_motion": "N 93%; stretches Ga–N"}, {"frequency_cm-1": 679, "symmetry": "A2", "area_percent_of_strongest": "<1", "kinetic_energy_and_motion": "N 92%; stretches Ga–N"}, {"frequency_cm-1": 701, "symmetry": "B2", "area_percent_of_strongest": 4, "kinetic_energy_and_motion": "N 94%; stretches Ga–N"}, {"frequency_cm-1": 709, "symmetry": "B1", "area_percent_of_strongest": 4, "kinetic_energy_and_motion": "N 97%; stretches Ga–N"}], "optical_modes_by_where_symmetry_allows_them": {"Raman": "12A2", "Raman and infrared": "11A1 + 11B1 + 11B2"}, "mean_electronic_permittivity": 4.84}, "ground_state": {"method": "r²SCAN", "program": "dft", "energy_above_hull_meV_per_atom": 10, "magnetic_order": "none"}, "notes_on_the_results": {"notes": ["In the vibration at 248 cm⁻¹, with the largest move of an atom taken as 0.1 Å, the first-order changes of length include +0.03 to +0.06 Å for Ga–N (1.92 to 1.93 Å long), −0.03 Å for Ga–O (1.93 Å long), +0.03 Å for Zn–N (1.97 Å long) and −0.06 to −0.03 Å for Zn–O (1.99 to 2.03 Å long, and changing most at 1.99).", "With a least direct gap of only 1.72 eV in r²SCAN, the Raman strengths are rough, and in our test a gap of 1.2 eV gave ZnO the wrong strongest line. They grow fast as a gap narrows, so any error in the gap shows in them, and a laser of 2.33 eV that is near the real gap, or above it, gives other strengths, by resonance.", "Polar modes are given at their transverse frequencies, with only the Raman area that is scattered within about 15 cm⁻¹ of those. Their longitudinal and oblique waves scatter at other frequencies, up to 716 cm⁻¹, and are left out of the lines, the total and the shares.", "A separate calculation of its harmonic spectrum, by frozen waves, found no imaginary mode at its own wavevectors.", "The remaining notes are on the crystal's structure and ground state.", "The crystal lies 10 meV per atom above another structure of this formula, one from our own calculations in space group P3m1."]}, "run_times": {"this_property": ["r²SCAN DFPT Γ-point phonons, permittivity and Born charges with their ground state (16 atoms, 96 k-points, further k-points of its own for the field's response): 70 s on 16 vCPUs (AMD EPYC).", "r²SCAN DFPT Raman tensors and χ⁽²⁾ with their ground state (16 atoms, 80 k-points, 294-point k-mesh for the density and further k-points of its own for the field's response): 8.5 min on 16 vCPUs (AMD EPYC).", "Together these used 2.6 vCPU-hours."]}}